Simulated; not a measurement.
{"formula": "KRu2O8", "space_group": "C2/m", "property": "relaxed structure and formation energy", "method": {"name": "r²SCAN", "program": "dft", "known_error": "On oxides and halides in our tests, it missed measured formation enthalpies by 0.07 eV per atom and volumes by 1% on average. Its competing phases and elements may have used any of our builds. Put on one zero, their energies agreed within 0.13 meV per atom in nine of ten, but about one magnetic run in fifty ended in another state."}, "notes": ["A learned potential took the relaxation's first steps, and DFT finished it. No distortion of lower symmetry was looked for, except any that an order of spins or orbitals brings, so the crystal may be unstable against one.", "The hull is built from a list of measured and predicted phases of these elements, in the same method. Most of those were relaxed by a learned potential and then loosely by DFT, which in a few left the potential's cell as it was.", "In our tests the cohesive energies of 22 transition metals missed by 0.4 eV per atom on average, and a compound carries its elements' errors in proportion.", "The states at the Fermi level are averaged over about 0.1 eV.", "A label such as O1 counts that element's sites, in the structure's order.", "The formation energy is relative to bcc K, hcp Ru and O₂ molecules.", "Our list of phases has no other structure of this formula, so none was compared.", "Without a U, r²SCAN can turn an insulating oxide or halide with moments into a metal.", "r²SCAN can give a metal moments that are too large, or that the real one lacks, and can choose the wrong order."], "structure": {"cell": {"a": 10.837, "b": 5.48, "c": 6.82, "beta": 112.43}, "sites": [["K", "2a", 0, 0, 0], ["Ru", "4i", 0.2108, 0, 0.6973], ["O", "4i", 0.1602, 0, 0.4269], ["O", "4i", 0.3804, 0, 0.812], ["O", "8j", 0.1485, 0.2484, 0.7774]], "relaxed_in": "r²SCAN", "before_relaxation": {"source": "a calculated one from the Alexandria database", "space_group": "C2/m", "cell": {"a": 11.482, "b": 5.698, "c": 7.019, "beta": 113.55}, "sites": [["K", "2a", 0, 0, 0], ["Ru", "4i", 0.2058, 0, 0.697], ["O", "4i", 0.1553, 0, 0.4281], ["O", "4i", 0.3703, 0, 0.8141], ["O", "8j", 0.1468, 0.244, 0.7755]]}}, "values": {"formation_energy_eV_per_atom": -0.951, "energy_above_hull_meV_per_atom": 57, "cohesive_energy_eV_per_atom": 4.24, "band_gap_eV": 0.0, "states_at_fermi_level_per_eV_per_atom": 0.59, "unenhanced_sommerfeld_coefficient_mJ_per_K2_per_mol_of_atoms": 1.39, "density_g_per_cm3": 3.28, "volume_Å3_per_atom": 17.02, "magnetic_order": "ferromagnetic", "kind_of_order_is_decided_in_this_method": true, "net_moment_μB_per_formula_unit": 1.0, "dimensions_of_bonding": 3, "is_polar": false, "nearest_neighbours_Å": {"Ru–O": 1.7, "K–O": 2.76}, "neighbours": {"K": "10 O (2 at 2.76, 4 at 2.93 and 4 at 3.09 Å)", "Ru": "4 O (3 at 1.70 and 1 at 1.71 Å) [RuO₄ tetrahedron]", "O1": "1 Ru at 1.71 Å and 1 K at 2.76 Å", "O2": "1 Ru at 1.70 Å and 2 K at 3.09 Å", "O3": "1 Ru at 1.70 Å and 1 K at 2.93 Å"}, "shortest_distances_of_other_pairs_Å": {"K–Ru": 3.62}, "lowest_mixture_of_other_formulas": [{"formula": "K2Ru7O18", "space_group": "P-1", "share_of_atoms": 0.491, "formation_energy_eV_per_atom": -1.226, "structure_is_by_analogy": true}, {"formula": "KRuO4", "space_group": "I4_1/a", "share_of_atoms": 0.327, "formation_energy_eV_per_atom": -1.226, "structure_is_from": "the Materials Project"}, {"formula": "O2", "space_group": "C2/m", "share_of_atoms": 0.182, "formation_energy_eV_per_atom": -0.028, "structure_is_from": "the Materials Project"}], "energy_above_that_mixture_meV_per_atom": 57}, "notes_on_the_results": {"notes": ["Its Fermi level lies about 0.2 eV above a gap of about 2.5 eV, with 1 electron between them for every 11 atoms."]}, "run_times": {"relaxation_and_ground_state": ["The learned potential PET-MAD, first guess at the structure, which DFT may not use (11 atoms): 12 s on 4 vCPUs (AMD EPYC).", "r²SCAN single point, 2 runs (11 atoms): 15 s (60 k-points, spin-polarised) and 15 s (144 k-points, light settings) on 4 vCPUs (Intel Xeon).", "r²SCAN single point, 20 runs (spin-polarised): from 6 s (11 atoms, 144 k-points, light settings) to 2.1 min (44 atoms, 120 k-points) on 16 vCPUs, summing to 7.4 min.", "r²SCAN relaxation (11 atoms, 245 k-points, spin-polarised, 7 steps): 21 s on 16 vCPUs (Intel Xeon).", "r²SCAN single point with band energies, 2 runs (11 atoms, 480 k-points, spin-polarised): 22 s (bands at 33 k-points) and 34 s (bands at 320 k-points) on 16 vCPUs (Intel Xeon).", "Together these used 2.4 vCPU-hours."]}}